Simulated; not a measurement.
{"material": "amorphous Hf₆₆Ti₂₈Nb₆ oxide", "family": "amorphous high-κ oxides", "design": {"base": "Hf", "second": "Ti", "second_percent": 28, "third": "Nb", "third_percent": 6, "fourth": null, "fourth_percent": 0, "nitrogen": 0}, "nominal_atomic_percent": {"Hf": 21.78, "Nb": 1.98, "O": 67.0, "Ti": 9.24}, "method": "One cell of this glass, which learned potentials quenched from the melt and DFT then relaxed. One cell's values scatter about the glass's. Springs kept the hot anions from pairing. So fast a quench leaves more disorder than a real glass has, and the composition may really crystallise or unmix. VASP then calculated the cells in r²SCAN+rVV10 at one k-point, without spin. A cell counts as relaxed if no force is over 0.15 eV/Å. A learned potential proposes how the ions follow a strain or a field, and directions in which it slides are pinned. That can leave one cell's modulus a fifth too high. The moduli are Voigt's averages, an upper bound. Neighbours are counted within 1.32 times the cation's usual distance to its three nearest anions, and their means are over the cations. The mean bond length averages each kind of bond's median. The formation energy is from the elements' crystals and molecules, whose runs had their own cutoff and k-meshes, with no correction. The electrons' responses are plain r²SCAN's. The spectrum is of independent electrons on a finer mesh, with the empty bands raised by HSE06's shift. Tauc's line is fitted where α is 30,000 to 200,000 per cm, and no gap is given where it ends well below the cells' lowest transitions. The index is at 633 nm, from ε∞ in a finite field, with that spectrum's dispersion.", "check_against_measurements": {"summary": "Against measurements on dense films and bulk glasses of oxides and oxynitrides, this method's mean error, and its root-mean-square error in a change, were: density 1% low and 5% (45 cases); Young's modulus 18% low and 21% (29 cases); index 1% high and 3% (34 cases); dielectric constant κ 3% low and 37% (76 cases); Tauc gap 13% low and 23% (31 cases, and 1 with no value). Over amorphous materials of all sorts, they were 1% high and 2% for 50 bond lengths, and 1% high and 13% for 53 coordination numbers. No formation energy or thermal conductivity was compared.", "properties": {"density": {"bar": "met", "least_change_taken_as_resolved": "12%"}, "Young's modulus": {"bar": "missed, with an error in a change of 21% (23% among films), against a bar of 11% and 64% for predicting no change", "least_change_taken_as_resolved": "26%"}, "refractive index": {"bar": "missed, with an error in a change of 4.1% among films, against a bar of 3.5% and 19% for predicting no change", "least_change_taken_as_resolved": "7%"}, "dielectric constant κ": {"bar": "missed, with an error in a change of 37% (45% among films), against a bar of 15% and 90% for predicting no change", "least_change_taken_as_resolved": "57%"}, "Tauc gap": {"bar": "missed, with an error in a change of 23%, against a bar of 9% and 39% for predicting no change", "least_change_taken_as_resolved": "26%"}, "mean bond length": {"bar": "missed, with an error in a change of 2.7% among films, against a bar of 2% and 22% for predicting no change", "least_change_taken_as_resolved": "4%"}, "mean coordination number": {"bar": "missed, with an error in a change of 13% (15% among films), against a bar of 10% and 69% for predicting no change", "least_change_taken_as_resolved": "17%"}}}, "atoms_in_the_cell": {"Hf": 22, "Nb": 2, "O": 67, "Ti": 9}, "density_g_per_cm3": 7.585, "youngs_modulus_gpa": 133.248, "mean_coordination": 5.97, "mean_bond_length_angstrom": 2.044, "formation_energy_ev_per_atom": -3.554, "static_dielectric_constant": 21.367, "refractive_index": 2.16, "tauc_gap_ev": 4.359, "bulk_modulus_gpa": 136.872, "shear_modulus_gpa": 49.803, "electronic_dielectric_constant": 4.491, "hse06_gap_between_levels_at_gamma_ev": 4.197, "failures": [], "structure_from_the_learned_potential": {"cubic_cell_side_angstrom": 10.728, "positions_angstrom": {"Hf": [[2.17, 3.0, 1.351], [9.083, 3.857, 0.908], [4.156, 8.843, 8.918], [1.698, 0.687, 3.937], [6.745, 9.968, 10.263], [7.202, 9.703, 6.473], [2.593, 1.055, 8.972], [10.028, 9.607, 9.027], [1.933, 6.522, 1.937], [10.185, 8.039, 4.345], [1.274, 9.887, 6.598], [7.487, 9.003, 2.847], [0.315, 2.735, 6.894], [4.155, 5.899, 10.154], [2.691, 6.414, 7.152], [6.18, 5.275, 2.153], [0.857, 4.745, 9.655], [5.979, 2.841, 10.613], [4.634, 1.133, 5.517], [9.592, 6.559, 7.537], [1.722, 10.174, 0.93], [9.27, 4.459, 4.596]], "Nb": [[9.349, 7.364, 0.616], [8.22, 3.743, 8.28]], "O": [[0.403, 3.644, 0.534], [9.675, 6.423, 5.481], [0.68, 0.241, 8.357], [7.455, 5.11, 3.862], [9.791, 4.448, 7.119], [2.168, 8.031, 6.061], [8.29, 0.078, 2.953], [5.092, 8.774, 0.104], [5.647, 4.813, 0.116], [5.454, 9.756, 5.442], [6.271, 7.342, 2.385], [7.69, 3.605, 5.968], [0.124, 9.301, 0.067], [3.002, 10.028, 7.716], [2.62, 8.442, 1.541], [7.736, 5.599, 8.007], [2.853, 5.087, 5.685], [3.067, 2.254, 4.557], [3.104, 0.323, 2.394], [0.931, 1.136, 5.872], [0.415, 0.017, 2.43], [6.102, 0.862, 0.501], [5.488, 1.455, 3.715], [4.098, 6.421, 1.427], [9.31, 1.887, 1.261], [3.983, 7.934, 3.774], [5.008, 4.565, 3.56], [6.245, 3.401, 8.449], [0.599, 3.837, 5.212], [6.565, 1.036, 6.37], [3.055, 10.401, 5.147], [9.356, 8.0, 2.514], [1.774, 1.399, 0.144], [0.853, 6.072, 8.014], [7.953, 8.854, 0.683], [2.917, 7.252, 9.175], [4.202, 2.351, 9.48], [1.379, 3.101, 8.527], [5.613, 9.81, 2.424], [3.779, 4.924, 8.271], [7.724, 7.906, 7.241], [5.581, 6.989, 9.148], [9.73, 4.44, 2.731], [9.169, 2.13, 7.51], [8.298, 10.434, 9.078], [8.867, 10.722, 6.135], [5.796, 5.812, 6.086], [4.477, 7.717, 6.986], [9.229, 2.257, 4.406], [0.38, 6.464, 0.589], [0.515, 9.677, 4.7], [2.549, 4.783, 0.074], [2.327, 4.667, 2.732], [8.254, 5.945, 0.907], [9.365, 7.598, 9.418], [5.093, 3.14, 6.023], [10.513, 8.593, 7.285], [1.122, 2.38, 2.96], [0.917, 7.013, 3.484], [7.109, 3.519, 1.583], [3.477, 1.765, 7.207], [3.134, 10.21, 10.133], [7.991, 2.872, 9.976], [4.277, 2.553, 1.365], [5.915, 9.74, 8.388], [9.546, 4.696, 9.589], [8.056, 8.677, 4.726]], "Ti": [[4.49, 3.267, 7.803], [6.079, 4.428, 5.039], [8.231, 1.661, 5.899], [4.882, 0.94, 2.153], [3.899, 8.68, 5.34], [2.287, 3.919, 4.421], [6.315, 6.776, 7.526], [9.657, 1.19, 2.772], [4.62, 8.255, 1.94]]}}, "structure_relaxed_by_dft": {"cubic_cell_side_angstrom": 10.712, "positions_angstrom": {"Hf": [[2.165, 2.992, 1.354], [9.077, 3.853, 0.892], [4.105, 8.824, 8.928], [1.701, 0.673, 3.932], [6.711, 9.932, 10.246], [7.215, 9.753, 6.632], [2.569, 1.066, 8.964], [9.996, 9.584, 8.98], [1.95, 6.507, 1.949], [10.166, 8.034, 4.357], [1.271, 9.876, 6.581], [7.51, 8.997, 2.863], [0.292, 2.703, 6.896], [4.159, 5.882, 10.148], [2.68, 6.399, 7.139], [6.19, 5.282, 2.136], [0.87, 4.747, 9.645], [5.98, 2.831, 10.595], [4.624, 1.129, 5.532], [9.569, 6.53, 7.523], [1.704, 10.147, 0.926], [9.257, 4.461, 4.584]], "Nb": [[9.365, 7.366, 0.605], [8.208, 3.725, 8.266]], "O": [[0.411, 3.643, 0.533], [9.667, 6.395, 5.47], [0.646, 0.259, 8.334], [7.442, 5.111, 3.843], [9.779, 4.431, 7.115], [2.165, 8.022, 6.057], [8.261, 0.114, 2.938], [5.081, 8.79, 0.107], [5.663, 4.804, 0.102], [5.473, 9.738, 5.538], [6.286, 7.349, 2.365], [7.686, 3.618, 5.949], [0.102, 9.279, 0.053], [2.972, 10.016, 7.713], [2.626, 8.431, 1.552], [7.712, 5.582, 7.983], [2.839, 5.065, 5.678], [3.058, 2.248, 4.557], [3.107, 0.318, 2.39], [0.949, 1.134, 5.86], [0.41, 0.015, 2.42], [6.109, 0.854, 0.491], [5.48, 1.444, 3.726], [4.111, 6.413, 1.428], [9.329, 1.872, 1.215], [4.014, 7.94, 3.791], [5.0, 4.567, 3.532], [6.235, 3.391, 8.434], [0.578, 3.811, 5.216], [6.55, 1.072, 6.405], [3.067, 10.381, 5.15], [9.365, 8.008, 2.501], [1.762, 1.395, 0.151], [0.85, 6.059, 7.994], [7.968, 8.868, 0.655], [2.889, 7.22, 9.19], [4.19, 2.35, 9.47], [1.373, 3.084, 8.517], [5.621, 9.797, 2.435], [3.784, 4.923, 8.26], [7.698, 7.879, 7.217], [5.572, 6.998, 9.152], [9.723, 4.439, 2.716], [9.127, 2.117, 7.494], [8.194, 10.293, 8.849], [8.862, 0.027, 6.104], [5.778, 5.811, 6.057], [4.441, 7.684, 7.008], [9.204, 2.279, 4.373], [0.406, 6.457, 0.586], [0.536, 9.669, 4.679], [2.568, 4.744, 0.075], [2.32, 4.648, 2.727], [8.261, 5.944, 0.906], [9.359, 7.577, 9.386], [5.074, 3.143, 6.011], [10.488, 8.575, 7.256], [1.111, 2.366, 2.962], [0.926, 7.012, 3.48], [7.109, 3.507, 1.581], [3.479, 1.751, 7.203], [3.103, 10.194, 10.128], [7.986, 2.845, 9.961], [4.288, 2.547, 1.362], [5.834, 9.742, 8.386], [9.536, 4.69, 9.562], [8.105, 8.68, 4.722]], "Ti": [[4.485, 3.263, 7.797], [6.059, 4.425, 5.011], [8.195, 1.671, 5.845], [4.879, 0.939, 2.156], [3.919, 8.678, 5.37], [2.257, 3.9, 4.417], [6.291, 6.764, 7.516], [9.646, 1.21, 2.752], [4.623, 8.257, 1.967]]}}, "run_times": ["melt and quench on the learned potential PET-MAD-S 1.6 (with VASP's single points, to correct its pressure), 6 runs (97 to 103 atoms): 6,106 to 11,643 s each on 4 vCPUs (AMD EPYC, Intel Xeon).", "r²SCAN+rVV10 relaxation in VASP, 6 runs (97 to 103 atoms): 323 to 2,230 s each on 16 vCPUs (AMD EPYC, Intel Xeon).", "r²SCAN response to a field in VASP, 4 runs (97 to 103 atoms): 1,819 to 2,492 s each on 16 vCPUs (AMD EPYC).", "r²SCAN+rVV10 force constants in VASP, 4 runs (97 to 103 atoms): 936 to 1,815 s each on 16 vCPUs (AMD EPYC).", "r²SCAN+rVV10 elastic constants in VASP, 6 runs (97 to 103 atoms): 1,133 to 3,286 s each on 16 vCPUs (AMD EPYC, Intel Xeon).", "HSE06 levels in VASP, 4 runs (97 to 103 atoms): 187 to 370 s each on 16 vCPUs (AMD EPYC, Intel Xeon).", "r²SCAN optical spectrum in VASP, 4 runs (97 to 103 atoms): 536 to 741 s each on 16 vCPUs (AMD EPYC, Intel Xeon)."]}